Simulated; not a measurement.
{"formula": "Li9NS3", "space_group": "Pm-3m", "property": "band gap under pressure", "method": {"name": "r²SCAN, from cells of slightly less and more volume with the shape and atoms relaxed, at 0 K", "program": "dft", "known_error": "In our tests of r²SCAN on nine mostly stiff crystals without moments, the gap's dE/d ln V was on average 1.0 eV from the measured one and its dE/dP 7 meV per GPa, though a soft crystal's error per GPa can be many times that."}, "notes": ["The remaining notes are on the crystal's structure and ground state.", "The gap in r²SCAN is typically 20 to 30% too narrow, by our tests."], "caution": "Some of these results are doubtful; see the notes after them.", "structure": {"cell": {"a": 5.484}, "sites": [["Li", "1a", 0, 0, 0], ["Li", "8g", 0.2835, 0.2835, 0.2835], ["N", "1b", 0.5, 0.5, 0.5], ["S", "3d", 0.5, 0, 0]], "relaxed_in": "r²SCAN", "starting_structure": "a calculated one from the Materials Project"}, "values": {"gap_slope_with_pressure_meV_per_GPa": -2.0, "gap_slope_with_log_volume_eV": 0.1, "least_direct_gap_slope_with_log_volume_eV": 0.1, "hydrostatic_bulk_modulus_GPa": 50.0}, "ground_state": {"method": "r²SCAN", "program": "dft", "energy_above_hull_meV_per_atom": 6, "band_gap_eV": 2.95, "magnetic_order": "none"}, "notes_on_the_results": {"notes": ["With 2% less and more volume (steps of 0.02 in ln V), and the shape and atoms relaxed, the pressure changes by +1.04 and −0.96 GPa, which is a bulk modulus of 50.0 GPa.", "The r²SCAN gap changes by −2 meV when squeezed and by +2 meV when stretched, so dE/d ln V is 0.10 eV and dE/dP is −2.0 meV per GPa.", "The gap stays direct, so the least direct gap has nearly the same slope.", "A slope of under 1 eV in the volume is within the method's error, so even its sign is unsure."]}, "run_times": {"this_property": ["r²SCAN relaxation in a fixed cell, 3 runs (13 atoms, 256 k-points): from 7 s (1 step) to 9 s (3 steps) on 4 vCPUs (AMD EPYC), summing to 24 s.", "r²SCAN single point with band energies, 3 runs (13 atoms, 54 k-points, bands at 18 k-points): 7 s each on 4 vCPUs (AMD EPYC), summing to 21 s.", "Together these used 3.0 vCPU-minutes."]}}